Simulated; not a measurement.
{"formula": "TiTeSe4", "space_group": "C2/m", "property": "band gap", "method": {"name": "HSE06, without phonons or spin–orbit coupling, but for the values that name the coupling", "program": "dft", "known_error": "In our tests on 27 semiconductors to which it gave under 1 eV, HSE06 missed the measured gap by 0.2 eV on average."}, "notes": ["The change that spin–orbit coupling makes to the gap is from HSE06 made self-consistent with it.", "In our tests on 16 gaps under 4 eV, HSE06 with the coupling was 0.2 eV narrower than measured on average, and it can be 1 eV narrower in an ionic crystal.", "Coordinates of k are in the reciprocal axes of the conventional cell."], "structure": {"cell": {"a": 13.741, "b": 3.735, "c": 6.673, "beta": 118.04}, "sites": [["Ti", "2a", 0, 0, 0], ["Te", "2d", 0, 0.5, 0.5], ["Se", "4i", 0.1296, 0, 0.8192], ["Se", "4i", 0.3775, 0, 0.7283]], "relaxed_in": "r²SCAN+rVV10", "starting_structure": "a calculated one from the Alexandria database"}, "values": {"band_gap_eV": 0.39, "gap_type": "indirect", "valence_top_at": "zone-boundary point k = (0, 0, 0.5)", "conduction_bottom_at": "zone-boundary point k = (0.5, 0.5, 0)", "least_direct_gap_eV": 0.55, "least_direct_gap_at": "zone-boundary point k = (0, 0, 0.5)", "band_gap_with_spin_orbit_eV": 0.32, "least_direct_gap_with_spin_orbit_eV": 0.44}, "ground_state": {"method": "r²SCAN+rVV10", "program": "dft", "energy_above_hull_meV_per_atom": 28, "band_gap_eV": 0.08, "band_gap_with_spin_orbit_eV": 0.0, "magnetic_order": "none"}, "notes_on_the_results": {"notes": ["The remaining notes are on the crystal's structure and ground state.", "Spin–orbit coupling takes the ground state's density of states at the Fermi level from 0.00 to 0.05 per eV per atom."]}, "run_times": {"this_property": ["HSE06 single point with band energies, 4 runs (6 atoms): from 10 s (80 k-points, bands at 4 k-points) to 21 s (108 k-points, bands at 5 k-points) on 16 vCPUs (AMD EPYC), summing to 67 s.", "HSE06 single point, 2 runs (6 atoms): 13 s (108 k-points) and 13 s (80 k-points) on 16 vCPUs (AMD EPYC).", "HSE06+SOC single point with band energies, 2 runs (6 atoms, 80 k-points): 53 s (bands at 1 k-point) and 94 s (bands at 5 k-points) on 16 vCPUs (AMD EPYC).", "Together these used 64 vCPU-minutes."]}}